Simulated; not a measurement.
{"formula": "NiZrTe2", "space_group": "Cmce", "property": "relaxed structure and formation energy", "method": {"name": "r²SCAN+rVV10", "program": "dft", "known_error": "On layered crystals in our tests, it missed measured formation enthalpies by 0.08 eV per atom and volumes by 1.9% on average. Its competing phases and elements may have used any of our builds. Put on one zero, their energies agreed within 0.13 meV per atom in nine of ten, but about one magnetic run in fifty ended in another state."}, "notes": ["A learned potential took the relaxation's first steps, and DFT finished it. No distortion of lower symmetry was looked for, except any that an order of spins or orbitals brings, so the crystal may be unstable against one.", "The values with spin–orbit coupling rest on a further run, with no atom moved. All the others leave it out.", "The hull is built from a list of measured and predicted phases of these elements, in the same method. Most of those were relaxed by a learned potential and then loosely by DFT, which in a few left the potential's cell as it was.", "In our tests the cohesive energies of 22 transition metals missed by 0.4 eV per atom on average, and a compound carries its elements' errors in proportion.", "The states at the Fermi level are averaged over about 0.1 eV.", "A label such as Te1 counts that element's sites, in the structure's order.", "Our list of phases has no other structure of this formula, so none was compared."], "structure": {"cell": {"a": 8.033, "b": 14.698, "c": 6.698}, "sites": [["Ni", "8f", 0, 0.0607, 0.1438], ["Zr", "8d", 0.2892, 0, 0], ["Te", "8e", 0.25, 0.1601, 0.25], ["Te", "8f", 0, 0.1084, 0.7656]], "relaxed_in": "r²SCAN+rVV10", "before_relaxation": {"source": "a calculated one from the Alexandria database", "space_group": "Cmce", "cell": {"a": 8.109, "b": 15.353, "c": 6.744}, "sites": [["Ni", "8f", 0, 0.058, 0.1462], ["Zr", "8d", 0.2905, 0, 0], ["Te", "8e", 0.25, 0.1543, 0.25], ["Te", "8f", 0, 0.1053, 0.7657]]}}, "values": {"formation_energy_eV_per_atom": -0.795, "energy_above_hull_meV_per_atom": 14, "cohesive_energy_eV_per_atom": 4.77, "band_gap_eV": 0.0, "states_at_fermi_level_per_eV_per_atom": 0.21, "unenhanced_sommerfeld_coefficient_mJ_per_K2_per_mol_of_atoms": 0.49, "density_g_per_cm3": 6.8, "volume_Å3_per_atom": 24.72, "magnetic_order": "none", "formation_energy_with_spin_orbit_eV_per_atom": -0.79, "band_gap_with_spin_orbit_eV": 0.0, "states_at_fermi_level_with_spin_orbit_per_eV_per_atom": 0.18, "dimensions_of_bonding": 2, "is_polar": false, "nearest_neighbours_Å": {"Ni–Te": 2.56, "Ni–Zr": 2.67}, "neighbours": {"Ni": "4 Te (1 at 2.56, 2 at 2.58 and 1 at 2.63 Å), 1 Ni at 2.63 Å and 4 Zr (2 at 2.67 and 2 at 3.06 Å) [NiTe₄ tetrahedron, angles 97 to 119°]", "Zr": "4 Ni (2 at 2.67 and 2 at 3.06 Å), 6 Te (2 at 2.91, 2 at 2.93 and 2 at 3.22 Å) and 3 Zr (1 at 3.39 and 2 at 3.41 Å)", "Te1": "2 Ni at 2.58 Å (111° apart) and 2 Zr at 2.91 Å", "Te2": "2 Ni at 2.56 and 2.63 Å (61° apart) and 4 Zr (2 at 2.93 and 2 at 3.22 Å)"}, "lowest_mixture_of_other_formulas": [{"formula": "Ni5Zr3Te6", "space_group": "Cm", "share_of_atoms": 0.7, "formation_energy_eV_per_atom": -0.702, "structure_is_from": "our own calculations"}, {"formula": "ZrTe2", "space_group": "P-3m1", "share_of_atoms": 0.3, "formation_energy_eV_per_atom": -1.057, "structure_is_from": "the Materials Project"}], "energy_above_that_mixture_meV_per_atom": 14}, "notes_on_the_results": {"notes": ["Through its 4 Te, Ni shares faces with 2 Zr, edges with 1 Ni and 2 Zr, and corners with 2 Ni (Ni–Te–Ni 111°) and 2 Zr. Through its 6 Te, Zr shares faces with 2 Ni and 2 Zr, edges with 2 Ni and 2 Zr, and corners with 2 Ni and 4 Zr (Zr–Te–Zr 116°).", "The strongest bonds, judged by their lengths, form layers, and the shortest contact between those is Te–Te at 3.95 Å.", "The formation energy is relative to ferromagnetic fcc Ni, ω-Zr (lower in r²SCAN+rVV10 than its usual form) and trigonal Te.", "No lower state came from starting with parallel or opposed spins.", "It has no gap, as the valence and conduction bands overlap, by at least 0.46 eV.", "With spin–orbit coupling it has no gap, as the valence and conduction bands overlap by at least 0.35 eV. Without it there is none, as they overlap by at least 0.46 eV. The two overlaps come from different k-points, so a change in them needn't all be the coupling's."]}, "run_times": {"relaxation_and_ground_state": ["The learned potential PET-OMat, first guess at the structure, which DFT may not use (16 atoms): 9 s on 4 vCPUs (AMD EPYC).", "r²SCAN+rVV10 single point, 4 runs (16 atoms): from 13 s (90 k-points, light settings) to 80 s (90 k-points, spin-polarised, light settings) on 4 vCPUs, summing to 2.4 min.", "r²SCAN+rVV10 single point, 5 runs (spin-polarised, light settings): from 11 s (16 atoms, 90 k-points) to 49 s (32 atoms, 48 k-points) on 16 vCPUs (AMD EPYC), summing to 1.9 min.", "r²SCAN+rVV10 single point (32 atoms, 48 k-points, spin-polarised, light settings): 4 s on one H100 GPU.", "r²SCAN+rVV10 relaxation (16 atoms, 90 k-points, 8 steps): 2.0 min on 4 vCPUs (Intel Xeon Platinum 8488C).", "r²SCAN+rVV10 relaxation (16 atoms, 240 k-points, 4 steps): 31 s on 16 vCPUs (AMD EPYC).", "r²SCAN+rVV10 single point with band energies, 2 runs (16 atoms, 120 k-points): 14 s (bands at 17 k-points) and 36 s (bands at 114 k-points) on 16 vCPUs.", "r²SCAN+rVV10 single point with band energies (16 atoms, 120 k-points, bands at 17 k-points): 57 s on 4 vCPUs (Intel Xeon Platinum 8488C).", "r²SCAN+rVV10 single point with density of states (16 atoms, 48 k-points, 384-point k-mesh for the density of states): 16 s on 16 vCPUs (AMD EPYC).", "r²SCAN+rVV10+SOC single point with density of states (16 atoms, 48 k-points, 384-point k-mesh for the density of states): 55 s on 16 vCPUs (AMD EPYC).", "r²SCAN+rVV10+SOC single point with band energies (16 atoms, 48 k-points, bands at 13 k-points): 41 s on 16 vCPUs (AMD EPYC).", "Together these used 1.7 vCPU-hours and 4 s of an H100."]}}